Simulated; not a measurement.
{"series": "Added F atoms in amorphous In–Ga–Zn oxides with In:Zn = 2:1", "what_changes": "Ga's share of the cations, and the rate of cooling where the members' names differ in it", "about": "These values are gathered from the members' own records, and the series may have further members that aren't given here. A pair of members is compared in the methods that have both. The methods disagree on it if two put it in opposite orders, each by more than any stated margin, and it's otherwise too close to tell if one is within that margin. Signs are counted likewise. A percentage is null where the mean size is within the margin. Agreement between methods doesn't show that they're right.", "quantities": [{"quantity": "the mean over sites of the barrier of the lowest hop found at charge −1 (F moves to another place), in eV", "methods_and_checks": ["Plane-wave PAW DFT in our DFT code, in periodic amorphous cells of about 72 metal atoms that a learned potential quenched and r²SCAN relaxed. r²SCAN found the structures, and the hybrids are single points there. DD-PBE0 has 1/ε∞ of exact exchange, and HISS is a double range-separated hybrid. Each site is an O that was chosen at random, apart from its cell's others. \"HSE06, relaxed\" is no single point, but has each structure converged again in HSE06. At each charge DFT relaxed starting structures about the site. Where a first round of those gave a form of the wanted sort, with an even number of electrons, a learned potential proposed more. The lowest form of that sort was taken, which needn't be the lowest in the cell. Where hops were searched, it then settled, step by step, into any lower minimum that it reaches with its charge kept, either over less than 0.2 eV or, if that minimum is no hop away, by a way no higher than its lowest hop. The film wasn't annealed about it. Only the ion F⁻ was searched, between the film's atoms or in the place of an O that it pushes out. The first starts lay within about 3.5 Å of the chosen O, and were followed wherever they relaxed to. A hop moves the defect by over 1.5 Å, or changes which anions are bonded to each other. It keeps its charge all the way, and in r²SCAN has a barrier back of at least 0.15 eV. Ways on which the charge leaves for a band weren't aimed at, and don't count. A move of under 2.5 Å counts only if the ion both loses a metal and gains one. Changing places with an O was hardly searched. A hop may only cross the void that it's in, and leaving that can take several times as much, so the lowest doesn't show how mobile it is. A hop's barrier is r²SCAN's highest saddle over the start, with no zero-point energy or correction for images. Where it has several, those within 0.1 eV of that one were tested too, and some lower ones, as where its prefactor is large. Its rate adds the waiting time over any of them that lengthens the wait by a quarter or more in some method. An untested one may still be the slowest. A rate is along that one way, and counts no time in any minimum but the start. A hop's end may fall further. A single hop may be undone, so these aren't the activation energies of diffusion. A hop is a site's lowest of its sort in r²SCAN, even where the defect would sooner ionise. A site has no value where none of that sort was converged, and may have none where its search suggests a lower one, so those that have one needn't be typical. Nor has it one in a method in which the hop is shallow, with a filled level at its start or a counted saddle over the conduction edge or within 0.3 eV of it. Of a site's hops that end with the same sort of bonds among anions, only the lowest counts, and none does where a lower way was left unjoined. Two sites that lead to one form and hop count once. The methods share their sites, so they can agree on a difference that is only the sites' scatter. At 14 sites of seven such defects in two compositions, r²SCAN's search was repeated with about twice the starts and paths. Two, of F and Cl in an O's place, found lower starts and hadn't ended. Of the others' 14 lowest barriers, eight stayed within 0.05 eV, and six fell, by 3 to 23%, so a lower hop is often missed. Converged again in cells four times as large, in r²SCAN at the lower cutoff, 13 barriers moved by 0.06 eV (root mean square; 4% of their mean), and one of them by about 20%. Another, which moves 26 atoms, didn't converge there. At the same structures, 94 r²SCAN barriers, none of them O₂'s, differed in VASP by 0.05 eV (root mean square; 4% of their mean), and the oxide ion's by 9%. Against the RPA at the same structures, 131 barriers of F, Cl, N₂ and the oxide ion differed by 8% in r²SCAN, 4% in HSE06, 5% in DD-PBE0 and 14% in HISS (root mean squares, over their mean of 1.3 eV). These defects' prefactors weren't tested, and nor was the harmonic approximation. We know of no measured barrier or rate that is surely this defect's, so these values are unchecked."], "members": [{"member": "In:Ga:Zn = 2:0:1, cooled at 30 K/ps", "note": "Over 15 of 16 sites, with a standard error of about 0.11.", "r²SCAN": 0.96, "HSE06": 0.98, "DD-PBE0": 0.98, "HISS": 1.06, "HSE06, relaxed": 0.98}, {"member": "In:Ga:Zn = 2:1:1, cooled at 10 K/ps", "note": "Over 16 of 16 sites, with a standard error of about 0.09.", "r²SCAN": 0.97, "HSE06": 0.97, "DD-PBE0": 0.97, "HISS": 1.01, "HSE06, relaxed": 0.97}, {"member": "In:Ga:Zn = 2:2:1, cooled at 10 K/ps", "note": "Over 14 of 16 sites, with a standard error of about 0.13.", "r²SCAN": 0.8, "HSE06": 0.81, "DD-PBE0": 0.82, "HISS": 0.89, "HSE06, relaxed": 0.82}, {"member": "In:Ga:Zn = 2:3:1, cooled at 10 K/ps", "note": "Over 14 of 16 sites, with a standard error of about 0.10.", "r²SCAN": 1.1, "HSE06": 1.09, "DD-PBE0": 1.09, "HISS": 1.12, "HSE06, relaxed": 1.09}], "agreement": {"margin": 0.18, "all methods": {"on_each_member's_sign": {"agree": 4, "disagree": 0}, "on_each_pair's_order": {"agree": 1, "disagree": 0, "too_close_to_tell": 5}}, "HSE06 against r²SCAN": {"on_each_member's_sign": {"agree": 4, "disagree": 0}, "on_each_pair's_order": {"agree": 1, "disagree": 0, "too_close_to_tell": 5}, "mean_difference": 0.005, "mean_absolute_difference_as_percent_of_the_mean_size": 1.0, "mean_absolute_difference_in_changes_between_members_as_percent_of_their_mean_size": null}, "DD-PBE0 against r²SCAN": {"on_each_member's_sign": {"agree": 4, "disagree": 0}, "on_each_pair's_order": {"agree": 1, "disagree": 0, "too_close_to_tell": 5}, "mean_difference": 0.0075, "mean_absolute_difference_as_percent_of_the_mean_size": 1.3, "mean_absolute_difference_in_changes_between_members_as_percent_of_their_mean_size": null}, "HISS against r²SCAN": {"on_each_member's_sign": {"agree": 4, "disagree": 0}, "on_each_pair's_order": {"agree": 1, "disagree": 0, "too_close_to_tell": 5}, "mean_difference": 0.0625, "mean_absolute_difference_as_percent_of_the_mean_size": 6.5, "mean_absolute_difference_in_changes_between_members_as_percent_of_their_mean_size": null}, "HSE06, relaxed against r²SCAN": {"on_each_member's_sign": {"agree": 4, "disagree": 0}, "on_each_pair's_order": {"agree": 1, "disagree": 0, "too_close_to_tell": 5}, "mean_difference": 0.0075, "mean_absolute_difference_as_percent_of_the_mean_size": 1.3, "mean_absolute_difference_in_changes_between_members_as_percent_of_their_mean_size": null}}}, {"quantity": "the mean over sites of log10 of the rate per second of the lowest hop found at charge −1 (F moves to another place), at 400 °C", "methods_and_checks": ["Plane-wave PAW DFT in our DFT code, in periodic amorphous cells of about 72 metal atoms that a learned potential quenched and r²SCAN relaxed. r²SCAN found the structures, and the hybrids are single points there. DD-PBE0 has 1/ε∞ of exact exchange, and HISS is a double range-separated hybrid. Each site is an O that was chosen at random, apart from its cell's others. \"HSE06, relaxed\" is no single point, but has each structure converged again in HSE06. At each charge DFT relaxed starting structures about the site. Where a first round of those gave a form of the wanted sort, with an even number of electrons, a learned potential proposed more. The lowest form of that sort was taken, which needn't be the lowest in the cell. Where hops were searched, it then settled, step by step, into any lower minimum that it reaches with its charge kept, either over less than 0.2 eV or, if that minimum is no hop away, by a way no higher than its lowest hop. The film wasn't annealed about it. Only the ion F⁻ was searched, between the film's atoms or in the place of an O that it pushes out. The first starts lay within about 3.5 Å of the chosen O, and were followed wherever they relaxed to. A hop moves the defect by over 1.5 Å, or changes which anions are bonded to each other. It keeps its charge all the way, and in r²SCAN has a barrier back of at least 0.15 eV. Ways on which the charge leaves for a band weren't aimed at, and don't count. A move of under 2.5 Å counts only if the ion both loses a metal and gains one. Changing places with an O was hardly searched. A hop may only cross the void that it's in, and leaving that can take several times as much, so the lowest doesn't show how mobile it is. A hop's barrier is r²SCAN's highest saddle over the start, with no zero-point energy or correction for images. Where it has several, those within 0.1 eV of that one were tested too, and some lower ones, as where its prefactor is large. Its rate adds the waiting time over any of them that lengthens the wait by a quarter or more in some method. An untested one may still be the slowest. A rate is along that one way, and counts no time in any minimum but the start. A hop's end may fall further. A single hop may be undone, so these aren't the activation energies of diffusion. A hop is a site's lowest of its sort in r²SCAN, even where the defect would sooner ionise. A site has no value where none of that sort was converged, and may have none where its search suggests a lower one, so those that have one needn't be typical. Nor has it one in a method in which the hop is shallow, with a filled level at its start or a counted saddle over the conduction edge or within 0.3 eV of it. Of a site's hops that end with the same sort of bonds among anions, only the lowest counts, and none does where a lower way was left unjoined. Rates are from harmonic transition-state theory with quantum modes and no thermal expansion, times Skodje and Truhlar's tunnelling factor for a parabolic barrier. A prefactor is one saddle's rate divided by exp(−barrier/kT), so it includes the zero-point energy, which the barrier leaves out. Every method's rate has r²SCAN's prefactor, in which any other mode within 15 cm⁻¹ of zero counts as 15. Two sites that lead to one form and hop count once. The methods share their sites, so they can agree on a difference that is only the sites' scatter. At 14 sites of seven such defects in two compositions, r²SCAN's search was repeated with about twice the starts and paths. Two, of F and Cl in an O's place, found lower starts and hadn't ended. Of the others' 14 lowest barriers, eight stayed within 0.05 eV, and six fell, by 3 to 23%, so a lower hop is often missed. Converged again in cells four times as large, in r²SCAN at the lower cutoff, 13 barriers moved by 0.06 eV (root mean square; 4% of their mean), and one of them by about 20%. Another, which moves 26 atoms, didn't converge there. At the same structures, 94 r²SCAN barriers, none of them O₂'s, differed in VASP by 0.05 eV (root mean square; 4% of their mean), and the oxide ion's by 9%. Against the RPA at the same structures, 131 barriers of F, Cl, N₂ and the oxide ion differed by 8% in r²SCAN, 4% in HSE06, 5% in DD-PBE0 and 14% in HISS (root mean squares, over their mean of 1.3 eV). These defects' prefactors weren't tested, and nor was the harmonic approximation. We know of no measured barrier or rate that is surely this defect's, so these values are unchecked."], "members": [{"member": "In:Ga:Zn = 2:0:1, cooled at 30 K/ps", "note": "Over 15 of 16 sites, with a standard error of about 0.76.", "r²SCAN": 5.7, "HSE06": 5.5, "DD-PBE0": 5.6, "HISS": 5.0, "HSE06, relaxed": 5.6}, {"member": "In:Ga:Zn = 2:1:1, cooled at 10 K/ps", "note": "Over 16 of 16 sites, with a standard error of about 0.64.", "r²SCAN": 5.5, "HSE06": 5.5, "DD-PBE0": 5.5, "HISS": 5.2, "HSE06, relaxed": 5.5}, {"member": "In:Ga:Zn = 2:2:1, cooled at 10 K/ps", "note": "Over 13 of 16 sites, with a standard error of about 1.01.", "r²SCAN": 6.6, "HSE06": 6.6, "DD-PBE0": 6.5, "HISS": 5.9, "HSE06, relaxed": 6.6}, {"member": "In:Ga:Zn = 2:3:1, cooled at 10 K/ps", "note": "Over 14 of 16 sites, with a standard error of about 0.82.", "r²SCAN": 4.5, "HSE06": 4.6, "DD-PBE0": 4.6, "HISS": 4.3, "HSE06, relaxed": 4.6}], "agreement": {"margin": 1.43, "all methods": {"on_each_member's_sign": {"agree": 4, "disagree": 0}, "on_each_pair's_order": {"agree": 1, "disagree": 0, "too_close_to_tell": 5}}, "HSE06 against r²SCAN": {"on_each_member's_sign": {"agree": 4, "disagree": 0}, "on_each_pair's_order": {"agree": 1, "disagree": 0, "too_close_to_tell": 5}, "mean_difference": -0.025, "mean_absolute_difference_as_percent_of_the_mean_size": 1.3, "mean_absolute_difference_in_changes_between_members_as_percent_of_their_mean_size": null}, "DD-PBE0 against r²SCAN": {"on_each_member's_sign": {"agree": 4, "disagree": 0}, "on_each_pair's_order": {"agree": 1, "disagree": 0, "too_close_to_tell": 5}, "mean_difference": -0.025, "mean_absolute_difference_as_percent_of_the_mean_size": 1.3, "mean_absolute_difference_in_changes_between_members_as_percent_of_their_mean_size": null}, "HISS against r²SCAN": {"on_each_member's_sign": {"agree": 4, "disagree": 0}, "on_each_pair's_order": {"agree": 1, "disagree": 0, "too_close_to_tell": 5}, "mean_difference": -0.475, "mean_absolute_difference_as_percent_of_the_mean_size": 8.5, "mean_absolute_difference_in_changes_between_members_as_percent_of_their_mean_size": null}, "HSE06, relaxed against r²SCAN": {"on_each_member's_sign": {"agree": 4, "disagree": 0}, "on_each_pair's_order": {"agree": 1, "disagree": 0, "too_close_to_tell": 5}, "mean_difference": 0.0, "mean_absolute_difference_as_percent_of_the_mean_size": 0.9, "mean_absolute_difference_in_changes_between_members_as_percent_of_their_mean_size": null}}}, {"quantity": "the mean over sites of the formation energy at charge −1, in eV", "methods_and_checks": ["Plane-wave PAW DFT in our DFT code, in periodic amorphous cells of about 72 metal atoms that a learned potential quenched and r²SCAN relaxed. r²SCAN found the structures, and the hybrids are single points there. DD-PBE0 has 1/ε∞ of exact exchange, and HISS is a double range-separated hybrid. Each site is an O that was chosen at random, apart from its cell's others. \"HSE06, relaxed\" is no single point, but has each structure converged again in HSE06. At each charge DFT relaxed starting structures about the site. Where a first round of those gave a form of the wanted sort, with an even number of electrons, a learned potential proposed more. The lowest form of that sort was taken, which needn't be the lowest in the cell. Where hops were searched, it then settled, step by step, into any lower minimum that it reaches with its charge kept, either over less than 0.2 eV or, if that minimum is no hop away, by a way no higher than its lowest hop. The film wasn't annealed about it. Only the ion F⁻ was searched, between the film's atoms or in the place of an O that it pushes out. The first starts lay within about 3.5 Å of the chosen O, and were followed wherever they relaxed to. A formation energy has the Fermi level at the same method's conduction edge, counts F from ½F₂ at rest, and has Kumagai and Oba's correction for a charge's images. A site that has no such form, as one that traps nothing, has no value. Two sites that lead to one form count once. The methods share their sites, so they can agree on a difference that is only the sites' scatter. At 30 sites of ten such defects in three compositions, r²SCAN's search was repeated with up to twice the starts and other random shakes. Of their 55 forms, 51 kept their energy within 0.05 eV. The other four differed by 0.3 to 0.5 eV (20 to 35% of r²SCAN's mean gap), two each way, so a search can miss a lower form. In cells four times as large, relaxed again in r²SCAN at the lower cutoff and with no new search, 55 formation energies moved by 0.13 eV, and 39 levels by 0.12 (root mean squares; both about 9% of that gap). Those of charged added O, of two holes and of two trapped electrons moved by up to 0.5. At the same structures, 16 r²SCAN levels differed in VASP by 0.04 eV, and 47 formation energies by 0.08 (root mean squares; 3 and 6% of that gap). No energy or level of this defect in an amorphous film was compared with a measurement, so those and their trends with composition are unchecked. In crystals, the enthalpies of making ZnF₂ and GaF₃ from their metals' oxides and F₂, with O₂ given off, were compared with measured ones, at 298 K and with r²SCAN's harmonic modes. HSE06's were 2.5% off (0.05 eV for each F; a root mean square), within our bar of 0.2 eV, r²SCAN's and DD-PBE0's 3%, and HISS's 6%. HSE06's gap of amorphous InGaZnO₄ is 21% under measured ones, and DD-PBE0's and HISS's are 8 to 9% over."], "members": [{"member": "In:Ga:Zn = 2:0:1, cooled at 30 K/ps", "note": "Over 15 of 16 sites, with a standard error of about 0.07. Hops were searched at 16 sites, which lets a form settle lower.", "r²SCAN": -2.98, "HSE06": -2.89, "DD-PBE0": -3.18, "HISS": -3.57, "HSE06, relaxed": -2.91}, {"member": "In:Ga:Zn = 2:1:1, cooled at 10 K/ps", "note": "Over 14 of 16 sites, with a standard error of about 0.05. Hops were searched at 14 sites, which lets a form settle lower.", "r²SCAN": -3.03, "HSE06": -2.94, "DD-PBE0": -3.34, "HISS": -3.56, "HSE06, relaxed": -2.98}, {"member": "In:Ga:Zn = 2:2:1, cooled at 10 K/ps", "note": "Over 15 of 16 sites, with a standard error of about 0.09. Hops were searched at 16 sites, which lets a form settle lower.", "r²SCAN": -3.29, "HSE06": -3.24, "DD-PBE0": -3.7, "HISS": -3.9, "HSE06, relaxed": -3.28}, {"member": "In:Ga:Zn = 2:3:1, cooled at 10 K/ps", "note": "Over 15 of 16 sites, with a standard error of about 0.07. Hops were searched at 13 sites, which lets a form settle lower.", "r²SCAN": -3.27, "HSE06": -3.19, "DD-PBE0": -3.66, "HISS": -3.81, "HSE06, relaxed": -3.21}], "agreement": {"margin": 0.12, "all methods": {"on_each_member's_sign": {"agree": 4, "disagree": 0}, "on_each_pair's_order": {"agree": 4, "disagree": 0, "too_close_to_tell": 2}}, "HSE06 against r²SCAN": {"on_each_member's_sign": {"agree": 4, "disagree": 0}, "on_each_pair's_order": {"agree": 4, "disagree": 0, "too_close_to_tell": 2}, "mean_difference": 0.0775, "mean_absolute_difference_as_percent_of_the_mean_size": 2.5, "mean_absolute_difference_in_changes_between_members_as_percent_of_their_mean_size": 11.1}, "DD-PBE0 against r²SCAN": {"on_each_member's_sign": {"agree": 4, "disagree": 0}, "on_each_pair's_order": {"agree": 4, "disagree": 0, "too_close_to_tell": 2}, "mean_difference": -0.328, "mean_absolute_difference_as_percent_of_the_mean_size": 10.4, "mean_absolute_difference_in_changes_between_members_as_percent_of_their_mean_size": 60.7}, "HISS against r²SCAN": {"on_each_member's_sign": {"agree": 4, "disagree": 0}, "on_each_pair's_order": {"agree": 4, "disagree": 0, "too_close_to_tell": 2}, "mean_difference": -0.568, "mean_absolute_difference_as_percent_of_the_mean_size": 18.1, "mean_absolute_difference_in_changes_between_members_as_percent_of_their_mean_size": 24.8}, "HSE06, relaxed against r²SCAN": {"on_each_member's_sign": {"agree": 4, "disagree": 0}, "on_each_pair's_order": {"agree": 4, "disagree": 0, "too_close_to_tell": 2}, "mean_difference": 0.0475, "mean_absolute_difference_as_percent_of_the_mean_size": 1.5, "mean_absolute_difference_in_changes_between_members_as_percent_of_their_mean_size": 16.2}}}]}